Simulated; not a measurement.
{"material": "amorphous Zr₆₆.₇Fe₃₃.₃", "nominal_atomic_percent": {"Fe": 33.3, "Zr": 66.7}, "how_its_cells_were_made": "The learned potential PET-OMat-S 1.0 cooled 6 melts of about 99 atoms (starting temperature 1600 to 1900 K) at 13 to 15 K/ps, with its pressure corrected to DFT's, to 45% of their starting temperature, and then to 300 K in a few ps. VASP, in r²SCAN at one k-point, with collinear spin from a ferromagnetic start, then relaxed each glass's atoms and volume at 0 K. So fast a quench leaves more disorder than a real glass has, and the composition may really crystallise or unmix.", "cell": "Number 1 of 6. One cell's values scatter about the glass's.", "atoms_in_the_cell": {"Fe": 33, "Zr": 66}, "structure": {"method": "A learned potential's quench, relaxed in r²SCAN by VASP.", "cubic_cell_side_angstrom": 12.385, "positions_angstrom": {"Fe": [[9.19, 2.09, 3.94], [7.74, 7.23, 11.83], [6.28, 11.35, 8.92], [6.53, 7.24, 5.8], [2.41, 9.16, 0.34], [11.66, 0.98, 0.57], [0.17, 9.27, 0.99], [8.63, 7.71, 9.64], [0.29, 6.91, 9.68], [11.12, 12.32, 10.83], [11.6, 2.49, 5.72], [6.4, 4.98, 5.37], [6.88, 3.84, 7.64], [9.36, 3.86, 8.51], [5.01, 2.96, 0.56], [11.4, 10.78, 4.18], [10.9, 6.73, 5.7], [6.25, 7.05, 10.03], [7.33, 3.09, 0.07], [3.03, 10.74, 4.73], [5.91, 11.42, 12.27], [5.95, 11.7, 3.72], [3.41, 6.43, 1.38], [11.43, 3.8, 9.63], [9.33, 9.25, 3.13], [7.45, 7.29, 1.78], [3.26, 0.83, 6.37], [7.79, 11.5, 6.31], [0.77, 6.62, 5.01], [1.79, 0.07, 9.51], [4.73, 9.76, 3.36], [11.41, 6.03, 1.59], [3.02, 4.59, 7.76]], "Zr": [[7.69, 1.46, 8.07], [7.2, 9.66, 10.77], [1.42, 5.26, 2.65], [1.57, 3.1, 4.87], [7.11, 9.37, 4.53], [11.63, 1.38, 3.34], [4.68, 8.87, 8.75], [3.68, 0.76, 3.92], [2.52, 8.26, 2.9], [1.45, 9.09, 10.03], [4.52, 3.14, 6.25], [1.77, 2.31, 7.86], [11.89, 3.91, 0.47], [8.73, 6.73, 4.04], [9.97, 9.5, 5.82], [4.51, 1.03, 8.58], [8.69, 11.93, 3.48], [10.98, 4.6, 3.74], [3.85, 11.22, 1.43], [10.72, 9.49, 10.87], [7.6, 4.77, 10.18], [3.54, 1.27, 11.67], [5.43, 6.83, 3.26], [7.15, 10.08, 1.57], [4.26, 3.74, 2.97], [0.77, 0.1, 5.77], [11.68, 8.04, 3.33], [10.74, 11.03, 1.48], [11.13, 1.73, 8.22], [1.42, 4.74, 9.87], [2.78, 4.26, 0.08], [9.01, 5.14, 0.89], [1.75, 1.88, 1.69], [9.91, 0.37, 5.99], [9.78, 8.13, 0.9], [6.81, 1.57, 5.02], [5.78, 5.4, 0.37], [2.7, 10.88, 7.7], [7.43, 9.08, 7.65], [5.32, 11.45, 6.27], [9.08, 3.64, 5.89], [8.57, 6.26, 7.33], [0.58, 1.95, 10.85], [3.99, 10.88, 10.73], [6.32, 1.0, 1.75], [4.93, 8.4, 0.36], [10.47, 6.07, 10.56], [11.1, 8.07, 8.17], [2.0, 6.98, 7.73], [7.31, 3.98, 3.07], [6.41, 1.15, 10.87], [5.24, 5.99, 7.71], [0.79, 9.27, 5.8], [0.83, 6.96, 12.34], [1.15, 11.1, 2.87], [4.6, 3.79, 9.92], [9.37, 2.01, 1.46], [12.09, 11.09, 8.43], [4.12, 8.54, 5.71], [9.63, 2.46, 10.86], [1.01, 11.47, 12.01], [8.74, 12.04, 11.93], [11.96, 4.85, 7.15], [3.55, 6.71, 10.57], [9.21, 11.37, 8.85], [3.24, 5.72, 5.17]]}}, "density": {"method": "The volume that VASP's r²SCAN gave after the learned potential's quench.", "known_error": "Against 31 measured amorphous metals it was 3% high on average, and its root-mean-square error in a change was 9%.", "g_per_cm3": 6.87}}